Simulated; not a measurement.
{"formula": "Na2O2", "space_group": "P-62m", "property": "relaxed structure and ground state", "method": {"name": "r²SCAN+D4", "program": "dft", "in_general": "The crystal is relaxed with density functional theory in a plane-wave PAW code, using r²SCAN+D4, with spin. That is r²SCAN, a meta-GGA functional, with the D4 correction for dispersion forces. DFT starts from a learned potential's guess (PET-MAD or PET-OMat) where that lies near the starting structure, and from the starting structure too where the guess goes far. A few collinear magnetic orders are tried wherever a moment survives, and the relaxation keeps the starting symmetry unless such an order lowers it. All this is at 0 K, for perfectly ordered crystals, without zero-point energy, spin–orbit coupling or a Hubbard U. D4 adds an attraction between pairs of atoms, whose strength goes by their elements, their numbers of neighbours and their estimated charges, and a term for triples. For many elements the pairs' strength can change abruptly with the number of neighbours, which put steps of up to 40 meV per atom in the energies of their measured crystals as we scaled the cells. Such steps turned up with Be, Na, Mg, K, Ca, Cr, Mn, Fe, Co, Ni, Rb, Sr, Tc, Ru, Pd, In, Sn, Cs, Ba, Eu, Re, Os, Tl and Pb, though seldom with some of them. Smaller ones, of up to about 7 meV per atom, also turned up with some of the other elements, most often Mo and W."}, "notes": ["The dispersion term of r²SCAN+D4 can change abruptly with an atom's number of neighbours. As we scaled measured crystals' cells, this put steps of up to 18 meV per atom in the energies of some with Na. We didn't check this crystal or its elements' references for such a step. One could make its cell and energy wrong.", "Its formula, as written here, counts as 2 formula units."], "structure": {"cell": {"a": 6.143, "c": 4.425}, "sites": [["Na", "3f", 0.2997, 0, 0], ["Na", "3g", 0.634, 0, 0.5], ["O", "2e", 0, 0, 0.3286], ["O", "4h", "1/3", "2/3", 0.1735]], "relaxed_in": "r²SCAN+D4", "starting_structure": "a measured one from the Crystallography Open Database", "before_relaxation": {"space_group": "P-62m", "cell": {"a": 6.22, "c": 4.47}, "sites": [["Na", "3f", 0.276, 0, 0], ["Na", "3g", 0.634, 0, 0.5], ["O", "2e", 0, 0, 0.333], ["O", "4h", "1/3", "2/3", 0.167]]}}, "values": {"volume_Å3_per_atom": 12.05, "density_g_per_cm3": 2.69, "formation_energy_eV_per_atom": -1.223, "band_gap_eV": 2.51, "least_direct_gap_eV": 2.96, "magnetic_order": "none"}, "measured": ["Measured at an unlisted temperature: a = 6.220 Å and c = 4.470 Å (Tallman et al., Journal of the American Chemical Society 79, 2979, 1957; COD 4124685). The relaxed volume is 3.4% smaller. In the measured cell, the relaxed fractional coordinates put every atom within 0.15 Å of its measured place. One O atom's nearest O in the measured crystal lies at 1.49 Å, and in the relaxed one those two lie 1.54 Å apart. Either the calculation or the measurement may be at fault, since published coordinates are often much less sure than the cell."], "notes_on_the_results": {"notes": ["Relaxed Na₂O₂ (its formula unit is taken as NaO): space group P-62m, 12 atoms in the primitive cell, 12.05 Å³ per atom, 2.69 g/cm³", "Neighbours: Na1 has 6 O (4 at 2.29 and 2 at 2.35 Å). Na2 has 6 O (2 at 2.37 and 4 at 2.43 Å). O1 has 1 O at 1.52 Å and 6 Na (3 at 2.35 and 3 at 2.37 Å). O2 has 1 O at 1.54 Å and 6 Na (3 at 2.29 and 3 at 2.43 Å). The shortest Na–Na distance is 3.02 Å.", "DFT ends in this structure both from the starting structure and from a learned potential's guess.", "Formation energy: −1.223 eV per atom, from bcc Na (space group Im-3m) and O₂ molecules.", "Magnetism: no moments survive from a start with parallel spins.", "Band gap (r²SCAN+D4): 2.51 eV, indirect, from Γ to A. The least direct gap is 2.96 eV, at A."]}, "run_times": {"this_calculation": ["r²SCAN+D4 single point, 3 runs (12 atoms): from 6 s (80 k-points, spin-polarised) to 12 s (324 k-points) on 4 vCPUs, summing to 25 s.", "r²SCAN+D4 relaxation, 2 runs (12 atoms, 80 k-points, 5 steps): 6 to 9 s each on 4 vCPUs.", "r²SCAN+D4 single point with band energies, 2 runs (12 atoms, 80 k-points): 4 s (bands at 6 k-points) and 10 s (bands at 69 k-points) on 4 vCPUs (AMD EPYC).", "Together these used 3.6 vCPU-minutes."]}}